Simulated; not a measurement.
{"formula": "CeMoO4Cl", "space_group": "Pc", "property": "relaxed structure and ground state", "method": {"name": "B3LYP", "program": "dft", "in_general": "The crystal is relaxed with density functional theory in a plane-wave PAW code, using B3LYP, a hybrid functional that was fitted to molecules, with a fifth of exact exchange, with spin. DFT starts from a learned potential's guess (PET-MAD or PET-OMat) where that lies near the starting structure, and from the starting structure too where the guess goes far. A few collinear magnetic orders are tried wherever a moment survives, and the relaxation keeps the starting symmetry unless such an order lowers it. All this is at 0 K, for perfectly ordered crystals, without zero-point energy, spin–orbit coupling, a Hubbard U or long-range dispersion forces. Here r²SCAN relaxes each crystal first and searches its magnetic orders. B3LYP then relaxes it again on a coarser k-mesh, and its energy is corrected to the usual mesh by the change that r²SCAN shows between the two. In HSE06, where we tested it, that leaves an error of about 2 meV per atom in an insulator, and up to 20 in a metal. Where both functionals give a crystal no moments and a gap of over 0.15 eV, and r²SCAN shows that the coarser mesh displaces its structure, that is corrected in the same way.", "caveats": ["Elemental Ce has several states of the f electrons in B3LYP, and we haven't checked that the lowest is found. So a formation energy is less sure than usual."]}, "notes": ["Ce's 4f electrons are in the valence. Functionals often place such levels poorly, and we haven't tested B3LYP on them.", "Elemental Ce has several states of the f electrons in B3LYP, and we haven't checked that the lowest is found. So a formation energy is less sure than usual."], "structure": {"cell": {"a": 9.723, "b": 5.96, "c": 7.987, "beta": 90.01}, "sites": [["Ce", "2a", 0, 0.0514, 0], ["Ce", "2a", 0.4283, 0.4478, 0.2476], ["Mo", "2a", 0.5697, 0.0038, 0.0311], ["Mo", "2a", 0.8586, 0.4927, 0.7806], ["O", "2a", 0.4827, 0.2652, 0.524], ["O", "2a", 0.4879, 0.2585, 0.9622], ["O", "2a", 0.555, 0.0695, 0.2467], ["O", "2a", 0.6822, 0.5058, 0.2434], ["O", "2a", 0.7461, 0.0109, 0.496], ["O", "2a", 0.8727, 0.4294, -0.0034], ["O", "2a", 0.9395, 0.2347, 0.2744], ["O", "2a", 0.9466, 0.2417, 0.7133], ["Cl", "2a", 0.2003, 0.4797, 0.993], ["Cl", "2a", 0.2279, 0.0192, 0.2488]], "relaxed_in": "B3LYP", "starting_structure": "a measured one from the Crystallography Open Database", "before_relaxation": {"space_group": "Pc", "cell": {"a": 9.551, "b": 5.793, "c": 7.95, "beta": 90.01}, "sites": [["Ce", "2a", 0, 0.0497, 0], ["Ce", "2a", 0.414, 0.4504, 0.2494], ["Mo", "2a", 0.5642, 0.002, 0.0349], ["Mo", "2a", 0.8492, 0.4941, 0.7833], ["O", "2a", 0.4694, 0.2714, 0.5238], ["O", "2a", 0.4751, 0.2634, 0.9682], ["O", "2a", 0.5465, 0.0702, 0.2514], ["O", "2a", 0.6711, 0.4984, 0.2404], ["O", "2a", 0.7446, 0.0269, 0.5009], ["O", "2a", 0.8568, 0.4391, 0.0015], ["O", "2a", 0.9351, 0.2304, 0.2746], ["O", "2a", 0.9403, 0.239, 0.7199], ["Cl", "2a", 0.1822, 0.4896, 0.9986], ["Cl", "2a", 0.2301, 0.0092, 0.2474]]}}, "values": {"volume_Å3_per_atom": 16.53, "density_g_per_cm3": 4.81, "formation_energy_eV_per_atom": -2.762, "band_gap_eV": 3.29, "least_direct_gap_eV": 3.29, "magnetic_order": "ferromagnetic", "net_spin_moment_μB_per_formula_unit": 1.0, "largest_atomic_spin_moment_μB": 0.96}, "measured": ["Measured at 297 K: a = 9.551 Å, b = 5.793 Å, c = 7.950 Å and β = 90.01° (Jiao et al., Dalton Transactions, 2023; COD 7714750). The relaxed volume is 5.2% larger. In the measured cell, the relaxed fractional coordinates put every atom within 0.13 Å of its measured place."], "notes_on_the_results": {"notes": ["Relaxed CeMoO₄Cl: space group Pc, 28 atoms in the primitive cell, 16.53 Å³ per atom, 4.81 g/cm³", "Neighbours: Ce1 and Ce2 have 6 O at 2.49 to 2.61 Å and 3 Cl at 2.98 to 3.21 Å [1 more Cl at 3.92 Å]. Mo1 and Mo2 have 5 O (4 at 1.74 to 1.81 and 1 at 2.32 Å). O1, O2, O7 and O8 have 1 Mo at 1.80 to 1.81 Å and 2 Ce at 2.49 to 2.61 Å. O3 and O6 have 2 Mo (1 at 1.77 and 1 at 2.32 Å) (155° apart) and 1 Ce at 2.57 Å. O4 and O5 have 1 Mo at 1.74 Å and 1 Ce at 2.49 to 2.50 Å. Cl1 and Cl2 have 3 Ce at 2.98 to 3.21 Å. The shortest Ce–Mo distance is 3.45 Å and Mo–Mo 3.99 Å.", "DFT ends in this structure both from the starting structure and from a learned potential's guess. Those two relaxations were in r²SCAN, from whose result B3LYP went on.", "Formation energy: −2.762 eV per atom, from double hcp Ce (space group P6_3/mmc, ferromagnetic in the lowest state that our search found in B3LYP; B3LYP puts this form 18 meV per atom lower than fcc Ce), bcc Mo (space group Im-3m), O₂ molecules and Cl₂ molecules.", "Magnetism: undecided, since the states that were compared may fill their orbitals differently. The results here are for the one that ends lowest, which is ferromagnetic, with a net moment of 1.00 μB per formula unit (μ₀M = 0.101 T). That doubt is from r²SCAN's search. The moments within atomic spheres, whose radii are about 0.4 of each atom's shortest bond and so grow with it, are Ce1 0.96, Ce2 0.95 μB. r²SCAN puts a state with other moments lower, but this is the lowest that B3LYP reached. B3LYP didn't give both parallel and opposed spins in states that can be compared, so no energy between orders is given.", "r²SCAN had relaxed the crystal to 15.75 Å³ per atom.", "Band gap (B3LYP): 3.29 eV, direct, at the zone-boundary point k = (0.5, 0, 0). Both edges belong to the majority spin. The conduction bands are as low at Γ, to within 0.01 eV. On this structure r²SCAN's gap is 0.73 eV, and direct, at Γ. Here k is in the reciprocal axes of the conventional cell."]}, "run_times": {"this_calculation": ["The learned potential PET-MAD, first guess at the structure, which DFT may not use (28 atoms): 16 s on 4 vCPUs (AMD EPYC).", "r²SCAN single point, with its SCF unconverged, 2 runs (28 atoms, 24 k-points, spin-polarised): 1.9 min each on 16 vCPUs (AMD EPYC).", "r²SCAN single point, 28 runs (spin-polarised): from 73 s (28 atoms, 32 k-points, light settings) to 31 min (56 atoms, 18 k-points, light settings) on 16 vCPUs, summing to 3.6 h.", "r²SCAN single point, 2 runs (28 atoms): 2.8 min (32 k-points, light settings) and 6.9 min (8 k-points, spin-polarised) on 4 vCPUs (Intel Xeon).", "r²SCAN relaxation, with its SCF unconverged, 3 runs (spin-polarised): from 1.8 min (28 atoms, 24 k-points) to 7.4 min (56 atoms, 24 k-points) on 16 vCPUs, summing to 16 min.", "r²SCAN relaxation, 2 runs (spin-polarised): 16 min (56 atoms, 24 k-points, 9 steps) and 33 min (28 atoms, 90 k-points, 18 steps) on 32 vCPUs (AMD EPYC).", "r²SCAN relaxation (28 atoms, 24 k-points, spin-polarised, 7 steps): 9.8 min on 16 vCPUs (AMD EPYC).", "B3LYP single point, 3 runs (spin-polarised): from 26 min (28 atoms, 8 k-points) to 1.8 h (28 atoms, 18 k-points) on 16 vCPUs, summing to 3.5 h.", "PBEsol+U single point, with its SCF unconverged, 4 runs (spin-polarised): from 2.7 min (28 atoms, 8 k-points) to 7.5 min (56 atoms, 4 k-points) on 4 vCPUs (AMD EPYC), summing to 22 min.", "PBEsol+U single point, 2 runs (spin-polarised): 6.5 min (56 atoms, 4 k-points) and 7.5 min (28 atoms, 8 k-points) on 16 vCPUs.", "PBEsol+U single point (28 atoms, 8 k-points, spin-polarised): 27 s on 4 vCPUs (AMD EPYC).", "PBEsol+U search for the lowest filling of the orbitals, with its SCF unconverged (56 atoms, 4 k-points, spin-polarised, light settings): 7.4 min on 4 vCPUs (AMD EPYC).", "B3LYP single point, with its SCF unconverged, 4 runs (spin-polarised): from 2.0 min (28 atoms, 8 k-points) to 20 min (56 atoms, 4 k-points) on 16 vCPUs (AMD EPYC), summing to 32 min.", "PBEsol+U search for the lowest filling of the orbitals (28 atoms, 8 k-points, spin-polarised, light settings): 4.7 min on 4 vCPUs (AMD EPYC).", "B3LYP relaxation (28 atoms, 8 k-points, spin-polarised, 9 steps): 2.6 h on 16 vCPUs (AMD EPYC).", "B3LYP relaxation, with its SCF unconverged, 2 runs (56 atoms, 4 k-points, spin-polarised): 3.4 to 7.1 min each on 16 vCPUs (AMD EPYC).", "r²SCAN single point with band energies, 2 runs (28 atoms, 90 k-points, spin-polarised): 25 min (bands at 10 k-points) and 30 min (bands at 97 k-points) on 16 vCPUs (Intel Xeon).", "B3LYP single point with band energies (28 atoms, 18 k-points, bands at 1 k-point, spin-polarised): 38 min on 16 vCPUs (AMD EPYC).", "Together these used 231 vCPU-hours."]}}